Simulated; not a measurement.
{"formula": "FeIr2Pt", "space_group": "C2/m", "property": "relaxed structure and formation energy", "method": {"name": "r²SCAN", "program": "dft", "known_error": "On magnetic metals in our tests, it missed measured formation enthalpies by 0.08 eV per atom and volumes by 2% on average. Its competing phases and elements may have used any of our builds. Put on one zero, their energies agreed within 0.13 meV per atom in nine of ten, but about one magnetic run in fifty ended in another state."}, "notes": ["A learned potential took the relaxation's first steps, and DFT finished it. No distortion of lower symmetry was looked for, except any that an order of spins or orbitals brings, so the crystal may be unstable against one.", "The values with spin–orbit coupling rest on a further run, with no atom moved and the spins started along c. All the others leave it out.", "The hull is built from a list of measured and predicted phases of these elements, in the same method. Most of those were relaxed by a learned potential and then loosely by DFT, which in a few left the potential's cell as it was.", "In our tests the cohesive energies of 22 transition metals missed by 0.4 eV per atom on average, and a compound carries its elements' errors in proportion.", "The states at the Fermi level are averaged over about 0.1 eV.", "The formation energy is relative to ferromagnetic bcc Fe, fcc Ir and fcc Pt.", "Our list of phases has no other structure of this formula, so none was compared.", "r²SCAN puts the magnetic metals Cr, Fe and Co too low in energy beside many of their compounds, so one that has been made can seem unstable, most of all where that element is among its competing phases. In our tests, the formation energies of CoSb, Co₂P, Zr₂Co, HfCo₂, FeGe, FeSi and Cr₃Si lay about 0.1 to 0.2 eV per atom above measured ones, but those of Pt's alloys with Cr or Fe (CrPt₃, FePt, FePt₃ and Fe₃Pt) lay about as far below.", "r²SCAN can give a metal moments that are too large, or that the real one lacks, and can choose the wrong order."], "structure": {"cell": {"a": 8.987, "b": 2.719, "c": 4.69, "beta": 101.27}, "sites": [["Fe", "2a", 0, 0, 0], ["Ir", "4i", 0.2579, 0, 0.7588], ["Pt", "2d", 0, 0.5, 0.5]], "relaxed_in": "r²SCAN", "before_relaxation": {"source": "a calculated one from the Alexandria database", "space_group": "C2/m", "cell": {"a": 9.04, "b": 2.731, "c": 4.721, "beta": 100.92}, "sites": [["Fe", "2a", 0, 0, 0], ["Ir", "4i", 0.2569, 0, 0.7578], ["Pt", "2d", 0, 0.5, 0.5]]}}, "values": {"formation_energy_eV_per_atom": -0.108, "energy_above_hull_meV_per_atom": 73, "cohesive_energy_eV_per_atom": 6.26, "band_gap_eV": 0.0, "states_at_fermi_level_per_eV_per_atom": 0.78, "unenhanced_sommerfeld_coefficient_mJ_per_K2_per_mol_of_atoms": 1.83, "density_g_per_cm3": 18.77, "volume_Å3_per_atom": 14.05, "magnetic_order": "antiferromagnetic", "kind_of_order_is_decided_in_this_method": true, "net_moment_μB_per_formula_unit": 0.0, "formation_energy_with_spin_orbit_eV_per_atom": -0.107, "band_gap_with_spin_orbit_eV": 0.0, "states_at_fermi_level_with_spin_orbit_per_eV_per_atom": 0.79, "dimensions_of_bonding": 3, "is_polar": false, "nearest_neighbours_Å": {"Fe–Ir": 2.63, "Ir–Pt": 2.69}, "neighbours": {"Fe": "6 Ir (4 at 2.63 and 2 at 2.77 Å), 4 Pt at 2.71 Å and 2 Fe at 2.72 Å [cuboctahedron]", "Ir": "3 Fe (2 at 2.63 and 1 at 2.77 Å), 6 Ir (2 at 2.67, 2 at 2.72 and 2 at 2.76 Å) and 3 Pt (1 at 2.69 and 2 at 2.76 Å) [cuboctahedron]", "Pt": "6 Ir (2 at 2.69 and 4 at 2.76 Å), 4 Fe at 2.71 Å and 2 Pt at 2.72 Å [cuboctahedron]"}, "lowest_mixture_of_other_formulas": [{"formula": "FeIr7", "space_group": "Fm-3m", "share_of_atoms": 0.571, "formation_energy_eV_per_atom": -0.071, "structure_is_from": "Alexandria"}, {"formula": "FePt", "space_group": "P4/mmm", "share_of_atoms": 0.286, "formation_energy_eV_per_atom": -0.341, "structure_is_from": "the Materials Project"}, {"formula": "FePt3", "space_group": "Pm-3m", "share_of_atoms": 0.143, "formation_energy_eV_per_atom": -0.297, "structure_is_from": "the Materials Project"}], "energy_above_that_mixture_meV_per_atom": 73}, "run_times": {"relaxation_and_ground_state": ["The learned potential PET-OMat, first guess at the structure, which DFT may not use (4 atoms): 8 s on 4 vCPUs (AMD EPYC).", "r²SCAN single point, 8 runs: from 15 s (4 atoms, 160 k-points, spin-polarised) to 37 s (8 atoms, 324 k-points, spin-polarised, light settings) on 4 vCPUs (Intel Xeon), summing to 3.1 min.", "r²SCAN single point, 9 runs (spin-polarised): from 16 s (16 atoms, 160 k-points, light settings) to 77 s (16 atoms, 1,080 k-points) on 16 vCPUs, summing to 5.2 min.", "r²SCAN relaxation, 7 runs (spin-polarised): from 16 s (4 atoms, 756 k-points, 5 steps) to 2.2 min (16 atoms, 1,080 k-points, 5 steps) on 16 vCPUs (Intel Xeon), summing to 5.5 min.", "r²SCAN single point with band energies (16 atoms, 1,080 k-points, bands at 248 k-points, spin-polarised): 52 s on 16 vCPUs (AMD EPYC).", "r²SCAN single point with density of states (16 atoms, 90 k-points, 720-point k-mesh for the density of states, spin-polarised): 41 s on 16 vCPUs (Intel Xeon).", "r²SCAN+SOC single point with density of states (16 atoms, 90 k-points, 720-point k-mesh for the density of states): 3.0 min on 16 vCPUs (Intel Xeon).", "Together these used 4.3 vCPU-hours."]}}